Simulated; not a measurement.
{"formula": "Na2ZnGe2Se6", "space_group": "I4/mcm", "property": "relaxed structure and ground state", "method": {"name": "PBE0", "program": "dft", "in_general": "The crystal is relaxed with density functional theory in a plane-wave PAW code, using PBE0, a hybrid functional with a quarter of exact exchange, with spin. DFT starts from a learned potential's guess (PET-MAD or PET-OMat) where that lies near the starting structure, and from the starting structure too where the guess goes far. A few collinear magnetic orders are tried wherever a moment survives, and the relaxation keeps the starting symmetry unless such an order lowers it. All this is at 0 K, for perfectly ordered crystals, without zero-point energy, spin–orbit coupling, a Hubbard U or long-range dispersion forces. Here r²SCAN relaxes each crystal first and searches its magnetic orders. PBE0 then relaxes it again on a coarser k-mesh, and its energy is corrected to the usual mesh by the change that r²SCAN shows between the two. In HSE06, where we tested it, that leaves an error of about 2 meV per atom in an insulator, and up to 20 in a metal. Where both functionals give a crystal no moments and a gap of over 0.15 eV, and r²SCAN shows that the coarser mesh displaces its structure, that is corrected in the same way.", "caveats": ["Here k is in the reciprocal axes of the conventional cell. PBE0 is meant for wide gaps. In our tests, those that it put under 5 eV were 0.5 eV too wide on average, though ZnO's and AgCl's were a little too narrow."]}, "structure": {"cell": {"a": 7.916, "c": 18.933}, "sites": [["Na", "8f", 0, 0, 0.1242], ["Zn", "4b", 0, 0.5, 0.25], ["Ge", "8g", 0, 0.5, 0.0844], ["Se", "8h", 0.1593, 0.6593, 0], ["Se", "16l", 0.1644, 0.6644, 0.3392]], "relaxed_in": "PBE0", "starting_structure": "a measured one from the Crystallography Open Database", "before_relaxation": {"space_group": "I4/mcm", "cell": {"a": 7.757, "c": 18.734}, "sites": [["Na", "8f", 0, 0, 0.1171], ["Zn", "4b", 0, 0.5, 0.25], ["Ge", "8g", 0, 0.5, 0.0853], ["Se", "8h", 0.1623, 0.6623, 0], ["Se", "16l", 0.1683, 0.6683, 0.3386]]}}, "values": {"volume_Å3_per_atom": 26.97, "density_g_per_cm3": 4.09, "formation_energy_eV_per_atom": -0.73, "band_gap_eV": 3.12, "least_direct_gap_eV": 3.28, "magnetic_order": "none"}, "measured": ["Measured at an unlisted temperature: a = 7.757 Å and c = 18.734 Å (Zhou et al., Dalton Transactions, 2016; COD 7038847). The relaxed volume is 5.2% larger. In the measured cell, the relaxed fractional coordinates put every atom within 0.14 Å of its measured place."], "notes_on_the_results": {"notes": ["Relaxed Na₂ZnGe₂Se₆: space group I4/mcm, 22 atoms in the primitive cell, 26.97 Å³ per atom, 4.09 g/cm³", "Neighbours: Na has 4 Se at 3.04 Å [NaSe₄, all to one side, with angles of 87 and 154°]. Zn has 4 Se at 2.50 Å [ZnSe₄ tetrahedron, angles 95 to 117°]. Ge has 4 Se (2 at 2.34 and 2 at 2.40 Å) [GeSe₄ tetrahedron, angles 96 to 114°]. Se1 has 2 Ge at 2.40 Å (84° apart). Se2 has 1 Ge at 2.34 Å, 1 Zn at 2.50 Å (Ge–Se–Zn 81°) and 2 Na at 3.04 Å. The shortest Zn–Ge distance is 3.13 Å and Ge–Ge 3.20 Å.", "Formation energy: −0.730 eV per atom, from bcc Na (space group Im-3m), hcp Zn (space group P6_3/mmc), Ge (space group Fd-3m) and trigonal Se (space group P3_121).", "Magnetism: no moments.", "r²SCAN had relaxed the crystal to 26.51 Å³ per atom.", "Band gap (PBE0): 3.12 eV, indirect, from a point near k = (0.23, 0.23, 0) to the zone-boundary point k = (0, 0, 1). The least direct gap is 3.28 eV, at the zone-boundary point k = (0, 0, 1). On this structure r²SCAN's gap is 1.83 eV, and its least direct gap is 1.94 eV. Here k is in the reciprocal axes of the conventional cell. PBE0 is meant for wide gaps. In our tests, those that it put under 5 eV were 0.5 eV too wide on average, though ZnO's and AgCl's were a little too narrow."]}, "run_times": {"this_calculation": ["r²SCAN single point, 4 runs (22 atoms): from 10 s (9 k-points) to 25 s (75 k-points) on 4 vCPUs (AMD EPYC), summing to 65 s.", "r²SCAN relaxation (22 atoms, 16 k-points, 5 steps): 15 s on 4 vCPUs (AMD EPYC).", "PBE0 relaxation (22 atoms, 9 k-points, 6 steps): 75 s on 16 vCPUs (AMD EPYC).", "r²SCAN single point with band energies, 2 runs (22 atoms, 16 k-points): 14 s (bands at 17 k-points) and 15 s (bands at 41 k-points) on 16 vCPUs (Intel Xeon).", "PBE0 single point with band energies (22 atoms, 16 k-points, bands at 3 k-points): 87 s on 16 vCPUs (Intel Xeon).", "Together these used 56 vCPU-minutes."]}}